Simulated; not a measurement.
{"formula": "MgAu2F8", "space_group": "I-4", "property": "band gap", "method": {"name": "HSE06, without phonons or spin–orbit coupling, but for the values that name the coupling", "program": "dft", "known_error": "In our one test on a compound with trivalent Cu, Ag or Au, the mixed-valent AgO, HSE06's gap was a few tenths of an eV narrower than the measured one, though it often overstates other metals' gaps between d levels."}, "notes": ["If this gap lies between the filled and the empty d levels of Au, excitations within that shell can absorb light far below it.", "The change that spin–orbit coupling makes to the gap is from HSE06 made self-consistent with it.", "Coordinates of k are in the reciprocal axes of the conventional cell."], "structure": {"cell": {"a": 9.199, "c": 7.117}, "sites": [["Mg", "2a", 0, 0, 0], ["Mg", "2c", 0, 0.5, 0.25], ["Au", "8g", 0.1965, 0.2449, 0.6147], ["F", "8g", 0.0169, 0.1551, 0.6851], ["F", "8g", 0.0697, 0.7017, 0.3048], ["F", "8g", 0.08, 0.6009, 0.9567], ["F", "8g", 0.1177, 0.1728, 0.0367]], "relaxed_in": "r²SCAN", "starting_structure": "a guess, made by putting other elements into another crystal's structure, and relaxing or resizing it with learned potentials"}, "values": {"band_gap_eV": 4.37, "gap_type": "indirect", "valence_top_at": "zone-boundary point k = (0.5, 0.5, 0)", "conduction_bottom_at": "Γ", "least_direct_gap_eV": 4.41, "least_direct_gap_at": "Γ", "band_gap_with_spin_orbit_eV": 4.29, "least_direct_gap_with_spin_orbit_eV": 4.32}, "ground_state": {"method": "r²SCAN", "program": "dft", "energy_above_hull_meV_per_atom": 66, "band_gap_eV": 2.72, "band_gap_with_spin_orbit_eV": 2.61, "magnetic_order": "none"}, "notes_on_the_results": {"notes": ["In hindsight, the test on AgO probably shows no error of HSE06's.", "The remaining notes are on the crystal's structure and ground state.", "The crystal lies 66 meV per atom above another structure of this formula, a measured one (COD 1510402) in space group P2_1/c."]}, "run_times": {"this_property": ["HSE06 single point with band energies, 2 runs (22 atoms): 41 s (3×3×3 k-mesh, bands at 2 k-points) and 77 s (45 k-points, bands at 4 k-points) on 16 vCPUs (Intel Xeon).", "HSE06+SOC single point with band energies (22 atoms, 3×3×3 k-mesh, bands at 2 k-points): 4.0 min on 32 vCPUs (Intel Xeon).", "Together these used 2.7 vCPU-hours."]}}